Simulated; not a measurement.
{"reaction": "[Fe(C₂H₃O₂)(H₂O)₅]⁺ + C₂H₃O₂⁻ ⇌ [Fe(C₂H₃O₂)₂(H₂O)₄] + H₂O", "what": "Binding of C₂H₃O₂⁻, to give Fe(II) with 2 × acetate, at a net charge of 0", "ligand": {"name": "acetate", "as_a_neutral_molecule": "C₂H₄O₂", "SMILES_without_its_movable_protons,_and_with_its_donors_numbered": "[O-:1]C(C)=[O:2]"}, "about": "An equilibrium in water at 25 °C and infinite dilution, of the sort that decides what wet etches, cleans and polishes dissolve and keep in solution. A complex here has one central atom, and is given in its lowest form found, with whatever number of bound waters that has. Ions and ligands are crossed to fill series, so many of these species would really precipitate, polymerise or react further, or form too slowly to be seen, and none of that is considered.", "series": ["Binding of C₂H₃O₂⁻, to give M(II) with 2 × acetate, at a net charge of 0", "Binding of L, with a charge of −1, to give Fe(II) with 2 × L, at a net charge of 0", "Binding of C₂H₃O₂⁻, to give Fe(II) with n × acetate, at a net charge of +2 − n"], "method": {"solvent": "There are two models of the water, both inside a continuum. The fuller one gives each solute 12 explicit outer waters, beyond any that are bound to its centre. The other has no outer waters. The continuum has no hydrogen bonds, and hydrates small or highly charged ions too weakly, so without outer waters a reaction that neutralises charge is often too favourable by many powers of ten.", "structures": "The learned potential OrbMol-v2, with a cheap continuum and corrections from DFT, searched the number of bound waters, the donors, the protons' places, the shape and the conformation. The lowest forms were then relaxed in B3LYP-D4 by PySCF, in C-PCM water with SMD's radii, with def2-SVP on H to F, def2-TZVP on heavier atoms (less the main groups' f functions), and diffuse functions on N, chalcogens and halogens. They were ranked by their free energy in ωB97M-V, the main method, less 8 kJ/mol for each bound water, which is our estimate of its gain from outer waters. The lowest was given outer waters, as were any close second and any likely form with one or two more bound waters, which may last only among outer ones. The lowest of those was then taken, by that method and the potential's vibrations, or by DFT's own where those were in doubt. It's used in every method. The model with no outer waters uses the form from which that cluster was begun, which needn't be its own lowest. Except under its clusters, a species is described below as it is with no outer waters.", "outer_waters": "The learned potential searched about 250 arrangements of the outer waters on that form, and B3LYP-D4 relaxed the whole of the likeliest cluster in which the solute keeps its protons and ligands. Its vibrations are from one-sided differences of DFT's forces, less the potential's estimate of their anharmonic error. A solute X has the chemical potential of X(H₂O)₁₂, less that of (H₂O)₁₂ at a twelfth of the liquid's concentration. One minimum so stands for the liquid's many arrangements. Bound waters may come off as it relaxes, which leaves more than 12 outer ones, and those further ones are subtracted at water's own chemical potential. The solute's conformation isn't searched again among the waters, so it may keep an inner hydrogen bond that they would really open. A free ligand, or an ion with only water's ligands, usually has the mean of two or three independent searches. Any CCSD(T) value with outer waters is ωB97M-V's, plus what CCSD(T) changes in the reaction without them, in which each proton is for this counted as H₃O⁺ less H₂O. There is none if a species has another form among the waters.", "free_energies": "All methods share the terms for nuclear motion: a rigid rotor with B3LYP-D4's unscaled harmonic vibrations, from differences of its forces, with Grimme's free-rotor entropy for modes under about 100 cm⁻¹. Small imaginary wavenumbers, which waters' nearly free turns often give, count as real. The terms include the spin's multiplicity and the symmetry number, which for a complex and its clusters is that of its donors on the nearest ideal polyhedron, halved if it's chiral and its ligand isn't. A linear complex has the whole molecule's, if that is larger. Other forms, conformers and orbital degeneracy aren't counted. Solutes are at 1 mol/L, and water is the pure liquid.", "energies": "Final energies are single points by PySCF, in the def2-TZVPD basis with density fitting, in SMD's continuum of water at 25 °C, with SMD18's radii for Br and I and at least 2 Å for each metal. Elements past Kr have def2's scalar-relativistic core potentials, and there is no other relativity, no spin–orbit coupling and no counterpoise correction. The second continuum is C-PCM, with 1.2 times the van der Waals radii (1.32 Å for H, and at least 2.4 Å for metals) and no surface tensions. The values in a vacuum are on the same structures. There most ions with two or more negative charges don't bind their last electrons, which only the basis holds in. Open shells are unrestricted. Several fillings of the centre's open shell were tried where its levels lie close.", "water": "With outer waters, a water molecule's chemical potential is the step from (H₂O)₁₂ to (H₂O)₁₃, by the means of about 16 searches of each. Without them, it's that of one molecule in the continuum, at 55.34 mol/L.", "properties": "Charges, spins and Wiberg's bond orders are of ωB97M-V's orbitals in SMD, in intrinsic atomic orbitals that are built on the free atoms' Hartree–Fock orbitals. The frontier levels are that calculation's too, where the lowest empty one is often a diffuse state, and the dipole is about the centre of mass.", "tests": "Of 464 species that were searched again with twice the starts, 13 came out over 14 kJ/mol lower with outer waters, which is 2.5 powers of ten in a constant, and 13 as much higher. The largest fall was 25 kJ/mol. Of 925 searches of outer waters on ions that had several, 1 ended over 25 kJ/mol above their middle one, or the lower of two. Such a stray is left out, but wouldn't be noticed in a complex with a ligand, which nearly always has only one. In 189 reactions with no outer waters, ωB97M-V/def2-QZVPPD was 2.9 kJ/mol from the main method on average (4.2% of their free energies' mean size). In 189 reactions with no outer waters, ωB97M-V by Psi4 was 0.9 kJ/mol from the main method on average (1.3% of their free energies' mean size).", "runs": "The runs below include those on rival forms, whose warnings needn't apply to the forms that are used."}, "results": [{"model": "with 12 outer waters", "equation": "[Fe(C₂H₃O₂)(H₂O)₅]⁺ + C₂H₃O₂⁻ ⇌ [Fe(C₂H₃O₂)₂(H₂O)₄] + H₂O", "known_error": "Against 553 binding constants that were measured, or follow from measured constants, ωB97M-V's values with 12 outer waters were 2.5 powers of ten off on average (50% of their mean size), with a mean error of +1.8. The other methods' average misses were: PBE0-D3(BJ) 3.3, r²SCAN-D4 2.9, CCSD(T) 2.5 (on 131). Between like-charged cases that differ only in the ion or the ligand, the 2741 changes were off by 67% of their measured mean size, and 92% of the 1754 of a power of ten or more had the right sign. Within one oxidation state, the 2708 changes were off by 67% of their measured mean size, and 92% of the 1736 of a power of ten or more had the right sign. The check of ωB97M-V, whose marks were 2 powers of ten, 50% and 85%, was missed. For the 270 with a ligand that we class, like this one, as binding by one donor, the mean error was +0.3, with a standard deviation of 1.9. For the 47 with this case's charges, the mean error was +0.0, with a standard deviation of 2.1. For the 8 with this ion, the mean error was +4.6, with a standard deviation of 3.8. For the 17 with this ligand, the mean error was +0.6, with a standard deviation of 1.3.", "scatter": "Independent searches of one solute's outer waters scatter by about 6 kJ/mol, which here is a standard deviation of about 1.5 in the value.", "log₁₀ K of binding": {"ωB97M-V": -0.4, "PBE0-D3(BJ)": 0.2, "r²SCAN-D4": 0.3}, "agreement": "The 3 methods differ in sign, and span 0.7. They share the structures and the model of the water, whose errors aren't in that spread."}, {"model": "with no outer waters", "equation": "[Fe(C₂H₃O₂)(H₂O)₅]⁺ + C₂H₃O₂⁻ ⇌ [Fe(C₂H₃O₂)₂(H₂O)₄] + H₂O", "known_error": "Against 553 binding constants that were measured, or follow from measured constants, ωB97M-V's values with no outer waters were 9.3 powers of ten off on average (185% of their mean size), with a mean error of +9.3. The other methods' average misses were: PBE0-D3(BJ) 10.0, r²SCAN-D4 10.1, LC-ωPBE-D3(BJ) 10.4, CCSD(T) 9.1 (on 188). Between like-charged cases that differ only in the ion or the ligand, the 2741 changes were off by 121% of their measured mean size, and 93% of the 1754 of a power of ten or more had the right sign. Within one oxidation state, the 2708 changes were off by 120% of their measured mean size, and 93% of the 1736 of a power of ten or more had the right sign. The check of ωB97M-V, whose marks were 2 powers of ten, 50% and 85%, was missed. For the 270 with a ligand that we class, like this one, as binding by one donor, the mean error was +6.9, with a standard deviation of 5.1. For the 47 with this case's charges, the mean error was +7.4, with a standard deviation of 4.2. For the 8 with this ion, the mean error was +8.9, with a standard deviation of 8.7. For the 17 with this ligand, the mean error was +5.8, with a standard deviation of 2.4.", "log₁₀ K of binding": {"ωB97M-V": 5.3, "PBE0-D3(BJ)": 5.7, "r²SCAN-D4": 6.4, "LC-ωPBE-D3(BJ)": 5.3}, "agreement": "The 4 methods agree in sign, and span 1.1, or 21% of ωB97M-V's value. They share the structures and the model of the water, whose errors aren't in that spread.", "in_another_continuum": {"ωB97M-V in C-PCM": 9.4}}], "free_energy's_parts_kJ_per_mol": {"ωB97M-V energy in a vacuum": -565.7, "ωB97M-V SMD solvation": 515.1, "B3LYP-D4 nuclear motion, with spin and symmetry": 20.3, "total with no outer waters": -30.3, "ωB97M-V change to the model with outer waters": 32.7, "total with 12 outer waters": 2.4}, "species": [{"species": "[Fe(C₂H₃O₂)(H₂O)₅]⁺", "spin": "quintet", "spins_tried": ["quintet"], "ωB97M-V_⟨S²⟩": 6.006, "coordination_number": 6, "shape": "octahedral", "opposite_each_other": ["H₂O and H₂O", "H₂O and H₂O", "H₂O and carboxyl O of C₂H₃O₂"], "bonds_to_the_centre": [{"donor": "carboxyl O of C₂H₃O₂", "B3LYP-D4_lengths_Å": [2.043], "ωB97M-V_bond_orders": [0.24]}, {"donor": "H₂O", "B3LYP-D4_lengths_Å": [2.178, 2.178, 2.18, 2.181, 2.193], "ωB97M-V_bond_orders": [0.15, 0.15, 0.15, 0.15, 0.15]}], "ωB97M-V_charges_e": {"Fe": 1.43, "C₂H₃O₂": -0.74, "H₂O, on average": 0.06}, "ωB97M-V_spin_on_the_centre": 3.79, "most_positive_proton": {"on": "O", "ωB97M-V_charge_e": 0.433, "B3LYP-D4_bond_length_Å": 0.971}, "ωB97M-V_levels_eV": {"highest filled": -8.648, "lowest empty": 0.435}, "ωB97M-V_dipole_D": 16.2, "ωB97M-V_SMD_solvation_energy_kJ_per_mol": -385.2, "B3LYP-D4_zero_point_energy_kJ_per_mol": 450.4, "symmetry_number": 4, "searched": {"relaxations by the learned potential": 528, "constitutions ranked by DFT": 47, "forms that DFT began to relax": 10}, "other_forms": [{"form": "[Fe(C₂H₃O₂)(H₂O)₄]⁺", "spin": "quintet", "shape": "octahedral", "donors": {"carboxyl O of C₂H₃O₂": 2, "H₂O": 4}, "free_energy_above_it_with_no_outer_waters_kJ_per_mol": {"ωB97M-V": -1.4, "PBE0-D3(BJ)": 0.8, "r²SCAN-D4": 2.2, "LC-ωPBE-D3(BJ)": -4.0}}], "forms_compared_with_outer_waters": {"about": "Each is from its own search, and as DFT left it. Their free energies are by ωB97M-V and the learned potential's vibrations, and are unsure by about 10 kJ/mol. ", "forms": [{"form": "[Fe(C₂H₃O₂)(H₂O)₅]⁺", "spin": "quintet", "shape": "octahedral", "donors": {"carboxyl O of C₂H₃O₂": 1, "H₂O": 5}, "free_energy_kJ_per_mol": 0}, {"form": "[Fe(C₂H₃O₂)(H₂O)₄]⁺", "spin": "quintet", "shape": "octahedral", "donors": {"carboxyl O of C₂H₃O₂": 2, "H₂O": 4}, "free_energy_kJ_per_mol": 3}]}, "its_clusters_with_outer_waters": [{"hydrogen_bonds_given_to_the_outer_waters": 9, "hydrogen_bonds_taken_from_them": 5, "ωB97M-V_charge_on_them_e": 0.31, "B3LYP-D4_bonds_to_the_centre_Å": {"carboxyl O of C₂H₃O₂": [2.082], "H₂O": [2.157, 2.166, 2.19, 2.215, 2.239]}, "ωB97M-V_chemical_potential_less_that_with_no_outer_waters_kJ_per_mol": -16.1}]}, {"species": "C₂H₃O₂⁻", "spin": "singlet", "ωB97M-V_most_negative_donor's_charge_e": -0.8, "ωB97M-V_levels_eV": {"highest filled": -9.431, "lowest empty": 1.207}, "ωB97M-V_dipole_D": 5.56, "ωB97M-V_SMD_solvation_energy_kJ_per_mol": -301.2, "B3LYP-D4_zero_point_energy_kJ_per_mol": 126.5, "symmetry_number": 1, "searched": {"relaxations by the learned potential": 132, "constitutions ranked by DFT": 1, "forms that DFT began to relax": 1}, "its_clusters_with_outer_waters": [{"hydrogen_bonds_given_to_the_outer_waters": 0, "hydrogen_bonds_taken_from_them": 5, "ωB97M-V_charge_on_them_e": -0.38, "ωB97M-V_chemical_potential_less_that_with_no_outer_waters_kJ_per_mol": -10.3}, {"hydrogen_bonds_given_to_the_outer_waters": 0, "hydrogen_bonds_taken_from_them": 6, "ωB97M-V_charge_on_them_e": -0.39, "ωB97M-V_chemical_potential_less_that_with_no_outer_waters_kJ_per_mol": -15.6}, {"hydrogen_bonds_given_to_the_outer_waters": 0, "hydrogen_bonds_taken_from_them": 5, "ωB97M-V_charge_on_them_e": -0.39, "ωB97M-V_chemical_potential_less_that_with_no_outer_waters_kJ_per_mol": -14.6}]}, {"species": "[Fe(C₂H₃O₂)₂(H₂O)₄]", "spin": "quintet", "spins_tried": ["quintet"], "ωB97M-V_⟨S²⟩": 6.006, "coordination_number": 6, "shape": "octahedral", "opposite_each_other": ["H₂O and H₂O", "H₂O and carboxyl O of C₂H₃O₂", "H₂O and carboxyl O of C₂H₃O₂"], "bonds_to_the_centre": [{"donor": "carboxyl O of C₂H₃O₂", "B3LYP-D4_lengths_Å": [2.071, 2.093], "ωB97M-V_bond_orders": [0.22, 0.2]}, {"donor": "H₂O", "B3LYP-D4_lengths_Å": [2.191, 2.198, 2.214, 2.215], "ωB97M-V_bond_orders": [0.15, 0.15, 0.13, 0.13]}], "ωB97M-V_charges_e": {"Fe": 1.41, "C₂H₃O₂, on average": -0.76, "H₂O, on average": 0.02}, "ωB97M-V_spin_on_the_centre": 3.79, "most_positive_proton": {"on": "O", "ωB97M-V_charge_e": 0.43, "B3LYP-D4_bond_length_Å": 0.971}, "ωB97M-V_levels_eV": {"highest filled": -8.251, "lowest empty": 0.621}, "ωB97M-V_dipole_D": 9.31, "ωB97M-V_SMD_solvation_energy_kJ_per_mol": -140.5, "B3LYP-D4_zero_point_energy_kJ_per_mol": 519.7, "symmetry_number": 2, "searched": {"relaxations by the learned potential": 220, "constitutions ranked by DFT": 27, "forms that DFT began to relax": 9}, "other_forms": [{"form": "[Fe(C₂H₃O₂)₂(H₂O)₃]", "spin": "quintet", "shape": "octahedral", "donors": {"carboxyl O of C₂H₃O₂": 3, "H₂O": 3}, "free_energy_above_it_with_no_outer_waters_kJ_per_mol": {"ωB97M-V": -4.3, "PBE0-D3(BJ)": -1.4, "r²SCAN-D4": -0.5, "LC-ωPBE-D3(BJ)": -6.3}}, {"form": "[Fe(C₂H₃O₂)₂(H₂O)₂]", "spin": "quintet", "shape": "octahedral", "donors": {"carboxyl O of C₂H₃O₂": 4, "H₂O": 2}, "free_energy_above_it_with_no_outer_waters_kJ_per_mol": {"ωB97M-V": -4.5, "PBE0-D3(BJ)": -0.4, "r²SCAN-D4": 2.7, "LC-ωPBE-D3(BJ)": -9.7}}], "B3LYP-D4_harmonic_wavenumbers_cm⁻¹": "15 19 23 30 33 49 54 76 89 95 112 119 124 137 145 154 172 176 200 232 246 279 286 289 304 358 384 415 430 486 505 508 513 560 575 620 621 658 661 910 917 987 1005 1021 1024 1045 1046 1339 1342 1403 1404 1426 1426 1443 1452 1536 1551 1576 1577 1598 1606 3018 3042 3043 3049 3123 3124 3160 3160 3754 3758 3802 3807 3829 3835", "B3LYP-D4_atoms_Å": "Fe 0.000 0.000 0.000; O -1.120 3.124 -0.545; C -0.192 2.766 -1.318; C 0.327 3.732 -2.362; O 0.365 1.617 -1.279; H 1.381 3.965 -2.142; H 0.299 3.255 -3.353; H -0.255 4.662 -2.378; O 1.386 -1.287 2.827; C 1.780 -0.135 2.508; C 2.818 0.567 3.356; O 1.350 0.503 1.488; H 2.398 1.512 3.735; H 3.141 -0.056 4.199; H 3.687 0.826 2.731; O -1.614 1.080 1.015; O -0.459 -1.867 1.064; O 1.575 -1.105 -1.094; O -1.458 -0.696 -1.516; H -1.715 -1.625 -1.402; H 2.472 -0.750 -0.985; H -1.335 -1.863 1.479; H -2.497 0.714 0.855; H 0.201 -1.781 1.820; H -1.146 -0.631 -2.434; H 1.645 -2.044 -0.860; H -1.561 1.932 0.485", "forms_compared_with_outer_waters": {"about": "Each is from its own search, and as DFT left it. Their free energies are by ωB97M-V and the learned potential's vibrations, and are unsure by about 10 kJ/mol. ", "forms": [{"form": "[Fe(C₂H₃O₂)₂(H₂O)₄]", "spin": "quintet", "shape": "octahedral", "donors": {"carboxyl O of C₂H₃O₂": 2, "H₂O": 4}, "free_energy_kJ_per_mol": 0}, {"form": "[Fe(C₂H₃O₂)₂(H₂O)₃]", "spin": "quintet", "shape": "octahedral", "donors": {"carboxyl O of C₂H₃O₂": 3, "H₂O": 3}, "free_energy_kJ_per_mol": 1}]}, "its_clusters_with_outer_waters": [{"hydrogen_bonds_given_to_the_outer_waters": 6, "hydrogen_bonds_taken_from_them": 6, "ωB97M-V_charge_on_them_e": 0.08, "B3LYP-D4_bonds_to_the_centre_Å": {"carboxyl O of C₂H₃O₂": [2.081, 2.176], "H₂O": [2.159, 2.187, 2.197, 2.225]}, "ωB97M-V_chemical_potential_less_that_with_no_outer_waters_kJ_per_mol": -6.0}], "the_first_cluster's_B3LYP-D4_atoms_Å": "Fe 0.000 0.000 0.000; O 0.091 3.298 -0.974; C 0.917 2.581 -1.584; C 1.878 3.198 -2.574; O 1.012 1.308 -1.415; H 2.903 3.090 -2.187; H 1.832 2.649 -3.527; H 1.660 4.260 -2.740; O 0.766 -1.101 3.140; C 1.505 -0.177 2.689; C 2.562 0.421 3.588; O 1.385 0.313 1.522; H 2.118 1.299 4.088; H 2.878 -0.291 4.361; H 3.426 0.768 3.005; O -1.122 1.694 0.729; O -1.050 -1.494 1.271; O 1.246 -1.669 -0.700; O -1.466 -0.463 -1.556; H -1.725 -1.406 -1.422; H 2.053 -1.312 -1.135; H -1.909 -1.214 1.651; H -2.116 1.673 0.700; H -0.407 -1.501 2.037; H -1.007 -0.426 -2.432; H 0.841 -2.293 -1.349; H -0.801 2.416 0.119; O -4.759 3.938 1.659; H -4.113 4.094 2.396; H -5.627 3.895 2.087; O -3.787 1.541 0.833; H -4.233 2.396 1.058; H -4.096 1.231 -0.052; O -4.568 -2.074 0.034; H -4.274 -1.669 0.883; H -5.381 -2.560 0.239; O -0.901 2.463 3.378; H -1.151 1.618 3.820; H -0.897 2.224 2.422; O -1.581 -0.056 4.366; H -2.251 -0.284 3.690; H -0.762 -0.486 4.045; O -2.866 4.326 3.591; H -2.160 3.626 3.547; H -3.211 4.283 4.495; O -2.104 -3.043 -0.744; H -1.645 -2.730 0.067; H -3.055 -2.866 -0.558; O 0.161 -0.070 -3.711; H 0.701 -0.853 -3.900; H 0.670 0.429 -3.037; O -3.566 -0.686 2.279; H -3.737 0.200 1.857; H -4.250 -0.808 2.955; O 3.289 -0.147 -1.778; H 2.550 0.507 -1.744; H 3.478 -0.265 -2.721; O -4.224 0.238 -1.535; H -3.259 0.117 -1.662; H -4.492 -0.591 -1.082; O 0.038 -3.450 -2.436; H -0.115 -3.027 -3.294; H -0.831 -3.412 -1.979"}], "run_times": ["a search by a learned potential (OrbMol-v2, with a cheap continuum), with single points by B3LYP-D4 in C-PCM water in PySCF, 3 runs (3 to 23 atoms): 18 to 390 s each on 8 vCPUs (AMD EPYC, Intel Xeon).", "relaxation of the likeliest forms by B3LYP-D4 in C-PCM water, in PySCF (23 atoms): 2,582 s on 8 vCPUs (Intel Xeon).", "a search by a learned potential (OrbMol-v2, with a cheap continuum), with single points and forces by B3LYP-D4 in C-PCM water in PySCF, 2 runs (26 atoms): 690 to 732 s each on 8 vCPUs (AMD EPYC).", "relaxation of the likeliest forms by B3LYP-D4 in C-PCM water, in PySCF, 2 runs (26 to 27 atoms): 262 to 2,484 s each on 16 vCPUs (AMD EPYC).", "relaxation of the likeliest forms by B3LYP-D4 in C-PCM water, in PySCF, 2 runs (3 to 7 atoms): 17 to 29 s each on 4 vCPUs (AMD EPYC).", "vibrations by B3LYP-D4 in C-PCM water, in PySCF, 2 runs (3 to 7 atoms): 5 to 31 s each on 4 vCPUs (AMD EPYC).", "def2-TZVPD single points in PySCF, in four functionals in SMD water, and in ωB97M-V also in C-PCM and a vacuum, 10 runs (3 to 26 atoms): 11 to 1,670 s each on 4 vCPUs (AMD EPYC).", "vibrations by B3LYP-D4 in C-PCM water, in PySCF, 5 runs (20 to 27 atoms): 437 to 1,824 s each on 16 vCPUs (AMD EPYC, Intel Xeon).", "a search of outer waters by a learned potential (OrbMol-v2, with a cheap continuum), 7 runs (43 to 63 atoms): 577 to 1,237 s each on 32 vCPUs (AMD EPYC, Intel Xeon).", "relaxation with outer waters by B3LYP-D4 in C-PCM water, in PySCF, 3 runs (59 to 63 atoms): 1,237 to 2,873 s each on 32 vCPUs (AMD EPYC).", "def2-TZVPD single points in PySCF, in three functionals in SMD water, 4 runs (56 to 63 atoms): 1,121 to 2,011 s each on 32 vCPUs (AMD EPYC, Intel Xeon).", "relaxation with outer waters by B3LYP-D4 in C-PCM water, in PySCF, 4 runs (43 to 56 atoms): 378 to 1,875 s each on 16 vCPUs (AMD EPYC).", "vibrations with outer waters by B3LYP-D4 in C-PCM water, in PySCF, 12 runs (43 to 63 atoms): 1,061 to 3,169 s each on 32 vCPUs (AMD EPYC, Intel Xeon).", "def2-TZVPD single points in PySCF, in three functionals in SMD water, 3 runs (43 atoms): 897 to 1,159 s each on 8 vCPUs (AMD EPYC).", "a search by a learned potential (OrbMol-v2, with a cheap continuum), with single points and forces by B3LYP-D4 in C-PCM water in PySCF (27 atoms): 1,003 s on 16 vCPUs (AMD EPYC).", "def2-TZVPD single points in PySCF, in four functionals in SMD water, and in ωB97M-V also in C-PCM and a vacuum (27 atoms): 1,139 s on 8 vCPUs (Intel Xeon)."]}